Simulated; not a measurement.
{"formula": "Er3Fe2Ge3", "space_group": "Cmcm", "property": "Bader charges", "method": {"name": "r²SCAN, with Bader's analysis of the density", "program": "our DFT code", "known_error": "In our tests on ten compounds of lanthanides with 4f in the core, our DFT code's charge on the lanthanide was 0.03 to 0.08 e higher than VASP's, and no other element's differed by more."}, "notes": ["Sites are numbered by element in the order of the structure's list, and are given only where an element's atoms differ by 0.05 e or more.", "A Bader charge is not an oxidation state: in a salt it's usually smaller, and in an alloy it also counts how the atoms share the space.", "Our own script averages the atoms' charges, and gives any maximum of the density on a bond between two like atoms of a non-metal or metalloid to those atoms.", "Electrons between the atoms, as in an electride, count as an atom's unless the density has a maximum there.", "The remaining notes are on the crystal's structure and ground state.", "Er is calculated as trivalent, with its 4f electrons held in the core, so their moment and levels are left out. Its PAW file is pslibrary's, regenerated with an added f projector that was set by agreement with VASP.", "r²SCAN puts the magnetic metals Cr, Fe and Co too low in energy beside many of their compounds, so one that has been made can seem unstable, most of all where that element is among its competing phases.", "r²SCAN can give a metal moments that are too large, or that the real one lacks, and can choose the wrong order."], "caution": "The crystal's structure or ground state is in some doubt; see the notes after the results.", "structure": {"cell": {"a": 4.189, "b": 10.553, "c": 13.814}, "sites": [["Er", "4c", 0, 0.1409, 0.25], ["Er", "8f", 0, 0.4207, 0.1113], ["Fe", "8f", 0, 0.2856, 0.5883], ["Ge", "4c", 0, 0.8387, 0.25], ["Ge", "8f", 0, 0.1192, 0.0421]], "relaxed_in": "r²SCAN", "starting_structure": "a calculated one from the Materials Project"}, "values": {"mean_charges_e": {"Er": 1.49, "Fe": -0.24, "Ge": -1.33}, "charges_of_unlike_sites_e": {"Ge1": -1.73, "Ge2": -1.13}, "mean_basin_volumes_Å3": {"Er": 16.7, "Fe": 16.1, "Ge": 23.5}}, "ground_state": {"method": "r²SCAN", "program": "our DFT code", "energy_above_hull_meV_per_atom": 59, "magnetic_order_without_4f_moments": "antiferromagnetic"}, "notes_on_the_results": {"notes": ["The remaining notes are on the crystal's structure and ground state.", "In its magnetic order, a distortion shifts atoms by up to 0.04 Å, which is averaged out in the structure that is given."]}, "run_times": {"this_property": ["Our DFT code, r²SCAN single point with Bader charges (32 atoms, 144 k-points, spin-polarised): 5.3 min on 16 vCPUs (AMD EPYC)."]}}